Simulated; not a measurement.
{"formula": "YMn2BC", "space_group": "Cm", "property": "orbital make-up of the electronic states", "method": {"name": "r²SCAN, with Löwdin's projections of the states", "program": "our DFT code", "known_error": "In our tests on 61 crystals, our DFT code and VASP agreed within 0.05 eV on a centre and 1 point on a share nine times in ten, but another choice of orbitals often changes a share by 10 to 60% of itself, and typically moves a centre by 0.1 eV, or by 0.3 for an early metal's d and 0.7 for a metal's p."}, "notes": ["Our DFT code projects the states on free atoms' orbitals, made orthogonal by Löwdin's method, and our own script averages over energy, so counts and shares are approximate.", "A shell's centre is the mean energy of the middle 80% of its filled states, over all its element's atoms, and its marks are the means around their 10% and 90% points. Its count includes its share of the bonds, so a formally empty shell has one too.", "Energies are from the Fermi level, and states are counted down to −12 eV, or −17 for Y 4d, B 2p and C 2p. A shell may have gaps between its marks, so its centre is a mean and needn't be a level. Weight in a distant band can pull a mark far out, and the centre too.", "Densities of states are of both spins, and are converged to about 5%, except beside narrow peaks and in dips. Those at the Fermi level are averaged over about 0.1 eV, so beside a steep edge they take in its tail.", "The rest of the states lies in shells that aren't named, such as most elements' outer s, or in no orbital, as between the atoms. Most metals' empty p shells aren't projected on, so their neighbours' counts and shares take in part of that weight.", "The d shell of Y is wide enough to take in part of the neighbours' states, so its weight in the filled states and at the Fermi level can be too high.", "The remaining notes are on the crystal's structure and ground state.", "The crystal's structure is within 0.1 Å of space group C2/m.", "r²SCAN can give a metal moments that are too large, or that the real one lacks, and can choose the wrong order."], "caution": "The crystal's structure or ground state is in some doubt; see the notes after the results.", "values": {"filled_shells": {"Y 4d": {"electrons_per_atom": 2.1, "centre_eV": null, "lower_mark_eV": null, "upper_mark_eV": -0.6}, "Mn 3d": {"electrons_per_atom": 5.7, "centre_eV": -2.48, "lower_mark_eV": -4.5, "upper_mark_eV": -0.6}, "B 2p": {"electrons_per_atom": 2.7, "centre_eV": -2.89, "lower_mark_eV": -4.7, "upper_mark_eV": -0.9}, "C 2p": {"electrons_per_atom": 3.3, "centre_eV": -3.14, "lower_mark_eV": -4.7, "upper_mark_eV": -1.1}}, "states_at_the_fermi_level_per_eV_per_atom": 0.28, "mean_states_per_eV_per_atom_in_ranges_from_the_fermi_level": {"−1.5 to 0 eV": 0.67, "−0.3 to 0 eV": 0.5, "0 to 0.3 eV": 0.25, "0 to 1.5 eV": 0.5}, "shares_at_the_fermi_level_percent": {"Mn 3d": 63, "Y 4d": 13, "B 2p": 10, "C 2p": 8, "the rest": 7}, "states_at_the_fermi_level_per_eV_per_atom_of_its_element": {"Y 4d": 0.18, "Mn 3d": 0.44, "B 2p": 0.14, "C 2p": 0.1}}, "structure": {"cell": {"a": 10.265, "b": 3.516, "c": 6.809, "beta": 91.47}, "sites": [["Y", "2a", 0, 0, 0], ["Y", "2a", 0.0871, 0, 0.4952], ["Mn", "2a", 0.3626, 0, 0.3123], ["Mn", "2a", 0.3716, 0, 0.6831], ["Mn", "2a", 0.7202, 0, 0.8147], ["Mn", "2a", 0.7208, 0, 0.1841], ["B", "2a", 0.2783, 0, 0.9645], ["B", "2a", 0.8153, 0, 0.5257], ["C", "2a", 0.5398, 0, 0.2498], ["C", "2a", 0.5452, 0, 0.7484]], "relaxed_in": "r²SCAN", "starting_structure": "a calculated one from the Alexandria database"}, "ground_state": {"method": "r²SCAN", "program": "our DFT code", "energy_above_hull_meV_per_atom": 54, "magnetic_order": "ferrimagnetic"}, "notes_on_the_results": {"notes": ["Part of Y 4d lies far down, among the s bands, which pull its lower mark down to −9.3 eV, and can pull its centre too, which comes out at −3.24 eV, so neither is given as a value.", "Within 1.5 eV of the Fermi level the density of states, per eV and atom and averaged over about 0.1 eV, is highest (0.93) at +1.40 eV. Within 1.5 eV of the Fermi level it is lowest (0.21) at +0.10 eV.", "The remaining notes are on the crystal's structure and ground state.", "The crystal's relaxation began in space group Cmcm with 10 atoms in the primitive cell, and didn't keep that symmetry.", "Against the structure on which the magnetic orders were first compared, the lowest one's relaxation strains the crystal by up to 1.6% and shifts atoms by up to 0.23 Å."]}, "run_times": {"this_property": ["Our DFT code, r²SCAN single point with density of states (10 atoms, 605 k-points, 4,000-point k-mesh for the density of states, spin-polarised): 3.7 min on 16 vCPUs (AMD EPYC)."]}}